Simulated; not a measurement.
{"formula": "ZnMoO4", "space_group": "C2/c", "property": "effective masses", "method": {"name": "r²SCAN+rVV10 without spin–orbit coupling or phonons, as the bare bands' conductivity masses, averaged over each edge's carriers at 300 K", "program": "The DFT code and BoltzTraP2 26.3.1"}, "notes": ["A carrier's mass is the harmonic mean over directions.", "The distance to the next band is the least at one k-point, among the states within 0.1 eV of the edge.", "Coordinates of k are in the reciprocal axes of the conventional cell.", "The remaining notes are on the crystal's structure and ground state.", "The gap in r²SCAN+rVV10 is typically 20 to 30% too narrow, by our tests."], "caution": "Some of these results are doubtful; see the notes after them.", "values": {"electron_mass_mₑ": 3.3, "electron_masses_by_direction_mₑ": {"at 6° from [10−1]": 2.3, "along b": 3.2, "at 16° from [101]": 6.4}, "electron_mass_within_layers_mₑ": 3.4, "electron_density_of_states_mass_mₑ": 4.2, "effective_density_of_conduction_states_at_300_K_per_cm3": 2.1e+20, "conduction_bottom_at": "Γ", "distance_to_the_next_conduction_band_eV": 0.37, "hole_mass_mₑ": 1.7, "hole_masses_by_direction_mₑ": {"at 20° from the normal to the bc plane": 1.1, "at 20° from c": 1.6, "along b": 6.9}, "hole_mass_within_layers_mₑ": 1.3, "hole_density_of_states_mass_mₑ": 3.2, "effective_density_of_valence_states_at_300_K_per_cm3": 1.5e+20, "valence_top_at": "near k = (0.57, 0.98, −0.38)", "distance_to_the_next_valence_band_eV": 0.1}, "structure": {"cell": {"a": 6.372, "b": 12.316, "c": 4.742, "beta": 131.13}, "sites": [["Zn", "4e", 0, 0.1084, 0.25], ["Mo", "4e", 0, 0.5959, 0.25], ["O", "8f", 0.2309, 0.4558, 0.2437], ["O", "8f", 0.2248, 0.3205, 0.7548]], "relaxed_in": "r²SCAN+rVV10", "starting_structure": "a calculated one from the Alexandria database"}, "ground_state": {"method": "r²SCAN+rVV10", "program": "dft", "energy_above_hull_meV_per_atom": 49, "magnetic_order": "none"}, "notes_on_the_results": {"notes": ["The remaining notes are on the crystal's structure and ground state.", "The crystal lies 49 meV per atom above another structure of this formula, one from the Materials Project in space group P2/c.", "Another structure of this formula, a measured one (COD 1528282) in space group P-1, lies 12 meV per atom below the crystal."], "on_the_method": {"known_error": "We have no test on bands as narrow as its electrons', whose masses depend strongly on the functional, and whose real carriers often hop as small polarons, while in our tests the holes' masses of nine semiconductors were 13% off HSE06's."}}, "run_times": {"this_property": ["r²SCAN+rVV10 single point with band energies, 5 runs (12 atoms, 75 k-points): from 9 s (bands at 114 k-points) to 11 s (bands at 320 k-points) on 16 vCPUs (AMD EPYC), summing to 49 s.", "r²SCAN+rVV10 single point with band energies (12 atoms, 75 k-points, bands at 1 k-point): 6 s on 4 vCPUs (AMD EPYC).", "BoltzTraP2, band interpolation and Boltzmann transport (12 atoms, 6 bands, 630 irreducible k-points): 8 s on 4 vCPUs (Intel Xeon).", "Together these used 14 vCPU-minutes."]}}